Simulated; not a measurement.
{"formula": "Ba3CoRu2O9", "space_group": "Cmcm", "property": "relaxed structure and formation energy", "method": {"name": "r²SCAN+U (U = 2.3 eV on Co)", "program": "dft", "known_error": "On oxides and halides with a U in our tests, it missed measured formation enthalpies by 0.03 eV per atom and volumes by 1% on average. Its competing phases and elements may have used any of our builds. Put on one zero, their energies agreed within 0.13 meV per atom in nine of ten, but about one magnetic run in fifty ended in another state."}, "notes": ["A learned potential took the relaxation's first steps, and DFT finished it. No distortion of lower symmetry was looked for, except any that an order of spins or orbitals brings, so the crystal may be unstable against one.", "The hull is built from a list of measured and predicted phases of these elements, in the same method. Most of those were relaxed by a learned potential and then loosely by DFT, which in a few left the potential's cell as it was.", "The energies of the metals with a U, and of O₂, F₂ and Cl₂, each have a shift that is fitted to measured formation enthalpies.", "A label such as Ba1 counts that element's sites, in the structure's order.", "The crystal's structure is within 0.1 Å of space group P6_3/mmc.", "The formation energy is relative to bcc Ba, Co's fitted energy, hcp Ru and O₂'s fitted energy.", "Our list of phases has no other structure of this formula, so none was compared.", "Its gap is called direct or indirect in the zone of the magnetic cell, which is twice as large as the crystal's primitive cell and folds its bands.", "The calculation leaves out spin–orbit coupling, which is strong on Ru, and can change or remove the moments, and with them the order and any gap.", "r²SCAN+U can choose the wrong magnetic order, or give one to a crystal that really has none.", "With a U, an order of the d orbitals can distort a crystal far more than it really does."], "caution": "Some of these results are doubtful; see the notes after them.", "values": {"formation_energy_eV_per_atom": -2.179, "energy_above_hull_meV_per_atom": 0, "band_gap_eV": 1.26, "gap_is_direct": true, "least_direct_gap_eV": 1.26, "density_g_per_cm3": 6.63, "volume_Å3_per_atom": 13.64, "magnetic_order": "antiferromagnetic", "kind_of_order_is_decided_in_this_method": true, "net_moment_μB_per_formula_unit": 0.0, "dimensions_of_bonding": 3, "is_polar": false, "nearest_neighbours_Å": {"Ru–O": 1.9, "Co–O": 2.06, "Ba–O": 2.88}, "neighbours": {"Ba1 and Ba2": "12 O at 2.88 to 2.99 Å", "Co": "6 O (2 at 2.06 and 4 at 2.10 Å) [CoO₆ octahedron]", "Ru": "6 O (2 at 1.90, 1 at 1.91 and 3 at 2.03 Å) [RuO₆ octahedron, angles 80 to 95°]", "O1 and O3": "2 Ru at 2.03 Å (84° apart) and 4 Ba at 2.88 to 2.93 Å", "O2 and O4": "1 Ru at 1.90 to 1.91 Å, 1 Co at 2.06 to 2.10 Å (Ru–O–Co 175 to 178°) and 4 Ba at 2.88 to 2.99 Å"}, "shortest_distances_of_other_pairs_Å": {"Ru–Ru": 2.72, "Ba–Ru": 3.46, "Ba–Co": 3.55, "Co–Ru": 3.96}, "lowest_mixture_of_other_formulas": [{"formula": "Ba2CoRuO6", "space_group": "C2/m", "share_of_atoms": 0.667, "formation_energy_eV_per_atom": -2.132, "structure_is_from": "our own calculations"}, {"formula": "BaRuO3", "space_group": "R-3m", "share_of_atoms": 0.333, "formation_energy_eV_per_atom": -2.131, "structure_is_from": "the Materials Project"}], "energy_above_that_mixture_meV_per_atom": -47}, "structure": {"cell": {"a": 5.778, "b": 9.979, "c": 14.2}, "sites": [["Ba", "4c", 0, 0.0026, 0.25], ["Ba", "8f", 0, 0.3352, 0.0892], ["Co", "4a", 0, 0, 0], ["Ru", "8f", 0, 0.331, 0.6543], ["O", "4c", 0, 0.5184, 0.25], ["O", "8f", 0, 0.1671, 0.5855], ["O", "8g", 0.2266, 0.7435, 0.25], ["O", "16h", 0.2409, 0.4113, 0.5824]], "relaxed_in": "r²SCAN+U (U = 2.3 eV on Co)", "before_relaxation": {"source": "a calculated one from the Materials Project", "space_group": "P6_3/mmc", "cell": {"a": 5.8, "c": 14.3}, "sites": [["Ba", "2b", 0, 0, 0.25], ["Ba", "4f", "1/3", "2/3", 0.0898], ["Co", "2a", 0, 0, 0], ["Ru", "4f", "1/3", "2/3", 0.6533], ["O", "6h", 0.518, 0.036, 0.25], ["O", "12k", 0.1639, 0.3278, 0.5806]]}}, "measured": ["The measured Néel temperature is 93 K (quoted by Senn et al., Journal of Physics: Condensed Matter, 2013)."], "notes_on_the_results": {"notes": ["The crystal's relaxation began in space group P6_3/mmc with 30 atoms in the primitive cell, and didn't keep that symmetry.", "Through its 12 O, Ba1 shares faces with 6 Ba, 2 Co and 6 Ru, and corners with 12 Ba. Through its 12 O, Ba2 shares faces with 7 Ba, 3 Co and 4 Ru, and corners with 9 Ba and 3 Ru. Through its 6 O, Co shares faces with 8 Ba, and corners with 6 Ru. Through its 6 O, Ru shares faces with 7 Ba and 1 Ru, and corners with 3 Ba and 3 Co.", "Occupations of the d shells' natural orbitals, out of 1 for each spin, with U = 2.3 eV on Co: Co, majority 1.00 × 2, 0.99, 0.98 × 2 and minority 0.98, 0.96, 0.12, 0.11, 0.07.", "The electrons with a U may settle in several states, and this is the lowest that a search found in this cell. The orbitals with a U have less symmetry than the starting structure, and the atoms were free to follow.", "The crystal has moments on Ru, which has no U, and in our tests on such compounds the gap in r²SCAN+U was typically a third of HSE06's."]}, "run_times": {"relaxation_and_ground_state": ["The learned potential PET-OMat, first guess at the structure, which DFT may not use (30 atoms): 7 s on 4 vCPUs (Intel Xeon).", "r²SCAN+U single point, 11 runs (30 atoms): from 17 s (75 k-points, light settings) to 48 s (50 k-points, spin-polarised, light settings) on 4 vCPUs (AMD EPYC), summing to 6.0 min.", "r²SCAN+U single point, 51 runs (spin-polarised): from 10 s (30 atoms, 75 k-points, light settings) to 1.8 min (60 atoms, 54 k-points, light settings) on 16 vCPUs, summing to 24 min.", "r²SCAN+U search for the lowest filling of the orbitals, 3 runs (spin-polarised, light settings): from 58 s (60 atoms, 4 k-points) to 11 min (30 atoms, 9 k-points) on 4 vCPUs (AMD EPYC), summing to 19 min.", "r²SCAN+U relaxation, 17 runs: from 11 s (30 atoms, 50 k-points, spin-polarised, 2 steps) to 98 s (60 atoms, 30 k-points, spin-polarised, 5 steps) on 16 vCPUs (AMD EPYC), summing to 10 min.", "r²SCAN+U single point with band energies, 2 runs (60 atoms, 72 k-points, spin-polarised): 70 s (bands at 19 k-points) and 2.0 min (bands at 40 k-points) on 16 vCPUs (AMD EPYC).", "Together these used 12 vCPU-hours."]}}